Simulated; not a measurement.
{"formula": "La2Ti2O7", "space_group": "Cmc2_1", "property": "lattice thermal conductivity", "of": {"temperature_K": 300}, "method": {"name": "harmonic phonons by finite displacements in r²SCAN", "program": "Our DFT code for the forces and phonopy 4.13 for the interpolation, with our own scripts for the force constants and sums", "known_error": "In our tests of r²SCAN, 11 of 136 crystals with a measured structure had an imaginary mode, and in 7 crystals whose lowest mode was at 20i to 73i cm⁻¹, VASP's lay within 9 cm⁻¹ of it."}, "notes": ["Wavevectors q are in the reciprocal axes of the conventional cell.", "The remaining notes are on the crystal's structure and ground state.", "A real form can lie above another if it is made at high pressure or temperature. DFT can also misrank two forms, as r²SCAN puts rutile above anatase, and hcp Co above bcc.", "In a wide-gap oxide of Ti, V, Nb, Ta, Mo or W, the gap in r²SCAN is typically 0 to 15% below the measured edge of absorption, by our tests."], "caution": "The crystal's structure or ground state is in some doubt; see the notes after the results.", "structure": {"cell": {"a": 3.909, "b": 25.591, "c": 5.581}, "sites": [["La", "4a", 0, 0.0525, 0], ["La", "4a", 0, 0.2022, 0.4169], ["Ti", "4a", 0, 0.337, 0.458], ["Ti", "4a", 0, 0.4392, 0.9972], ["O", "4a", 0, 0.0497, 0.527], ["O", "4a", 0, 0.1536, 0.9998], ["O", "4a", 0, 0.2805, 0.6734], ["O", "4a", 0, 0.2975, 0.1935], ["O", "4a", 0, 0.383, 0.8089], ["O", "4a", 0, 0.4077, 0.3166], ["O", "4a", 0, 0.4889, 0.7369]], "relaxed_in": "r²SCAN", "starting_structure": "a measured one from the Crystallography Open Database"}, "values": {"conductivity_W_per_m_K": null}, "ground_state": {"method": "r²SCAN", "program": "our DFT code", "energy_above_hull_meV_per_atom": 7, "magnetic_order": "none"}, "notes_on_the_results": {"notes": ["No conductivity was calculated, since the Boltzmann equation needs every phonon to be real.", "There are imaginary modes at 2 of the 6 wavevectors that were calculated. The lowest calculated mode is 91i cm⁻¹ at q = (1/2, 1/2, 0). It has 85% of its kinetic energy on O and 15% on La. O moves furthest. So the crystal would distort at 0 K, unless zero-point motion prevents it. Heat can make such a structure stable, which harmonic phonons can't show.", "The remaining notes are on the crystal's structure and ground state.", "The crystal lies 7 meV per atom above another structure of this formula, a measured one (COD 1001022) in space group P2_1."]}, "run_times": {"this_property": ["Our DFT code, r²SCAN single point (22 atoms, 120 k-points): 54 s on 4 vCPUs (AMD EPYC).", "Our DFT code, r²SCAN single point, 176 runs: from 15 s (22 atoms, 120 k-points) to 91 s (44 atoms, 60 k-points) on 16 vCPUs (AMD EPYC), summing to 2.1 h.", "Our DFT code, r²SCAN DFPT permittivity and Born charges with their ground state (22 atoms, 40 k-points, further k-points of its own for the field's response): 46 s on 4 vCPUs (AMD EPYC).", "phonopy, phonon spectrum and thermal properties from given force constants (22 atoms): 7 s on 4 vCPUs (AMD EPYC).", "phonopy, phonon density of states from given force constants (22 atoms): 3 s on 4 vCPUs (AMD EPYC).", "Together these used 34 vCPU-hours."]}}